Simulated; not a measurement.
{"formula": "Ba2ZnOsO6", "space_group": "Fm-3m", "property": "optical response and colour of a metal", "method": {"name": "r²SCAN", "program": "dft", "known_error": "In our tests on 21 metals, its reflectance near 633 nm missed the measured one by 4 percentage points in the median, but by 19 to 28 in copper, TiN and AuAl₂, and in an earlier test by 38 in VN."}, "notes": ["The spectrum is that of independent particles, without local fields or spin–orbit coupling. The free electrons' damping isn't calculated, but taken as 0.1 eV. The transitions between bands are smeared by 0.1 eV, and their lifetimes, which would smooth peaks and dips, are left out.", "A reflectance is a flat surface's at normal incidence, and the colour is that of its mirror reflection in daylight. They and ε are means over polarisations. The film is free-standing and has that mean ε, and the sunlight is AM1.5G. The sphere is far smaller than the wavelength, and a value for a range is a mean over photon energy. The dip is the lowest clear local minimum from 390 to 750 nm, and its place is only rough.", "These are the figures of the magnetic order that is given, and can change much with that order. The plasma energy and colour can be far off if the moments are false.", "The lowest plasmon is taken as the first energy at which ε₁ rises through zero with an ε₂ under 2, or under 5 if that zero is sharp. The strongest peak of energy loss can lie far higher.", "The remaining notes are on the crystal's structure and ground state.", "Without a U, r²SCAN can turn an insulating oxide or halide with moments into a metal.", "The magnetic orders were compared without spin–orbit coupling, which is strong on Os, and can change which is lowest.", "r²SCAN can give a metal moments that are too large, or that the real one lacks, and can choose the wrong order."], "caution": "The crystal's structure or ground state is in some doubt; see the notes after the results.", "values": {"unscreened_plasma_energy_of_free_electrons_eV": 1.49, "lowest_plasmon_eV": 0.77, "interband_onset_eV": null, "width_of_clear_window_above_plasmon_eV": 1.68, "reflectance_percent": {"450 nm": 29, "550 nm": 21, "633 nm": 19, "650 nm": 18}, "permittivity_at_633_nm": {"ε1": 6.3, "ε2": 0.29}, "dip_in_reflectance": {"wavelength_nm": 390, "reflectance_percent": 21}, "interband_ε2": {"0.5 eV": 1.6, "0.75 eV": 0.15, "1 eV": 0.0, "1.25 eV": 0.0, "1.5 eV": 0.0, "2 eV": 0.27, "3 eV": 5.2, "5 eV": 0.63}, "colour_CIELAB": {"L*": 54, "a*": -1, "b*": -11, "C*": 11}, "sunlight_absorbed_by_an_opaque_piece_percent": 79, "daylight_through_a_10_nm_film_percent": 83, "absorption_of_a_small_sphere_in_water_um2_per_um3": {"400 to 700 nm": 5.4, "700 to 1350 nm": 0.33}, "mean_interband_ε2_from_800_to_2500_nm": 0.17}, "structure": {"cell": {"a": 8.092}, "sites": [["Ba", "8c", 0.25, 0.25, 0.25], ["Zn", "4a", 0, 0, 0], ["Os", "4b", 0.5, 0.5, 0.5], ["O", "24e", 0.2613, 0, 0]], "relaxed_in": "r²SCAN", "starting_structure": "a calculated one from the Open Quantum Materials Database"}, "ground_state": {"method": "r²SCAN", "program": "dft", "energy_above_hull_meV_per_atom": 0, "magnetic_order": "ferromagnetic"}, "notes_on_the_results": {"notes": ["With the transitions between bands, the lowest plasmon lies at 0.77 eV, where the mean ε₁ rises through zero and ε₂, with the free electrons' part, is 0.60.", "Up to 8 eV, the mean ε₂ of the transitions between bands has local peaks of 6.1 at 2.9 eV and 6.0 at 3.6 eV. It is already over 1 at 0.3 eV, the lowest energy that is looked at, so no onset is given. But it falls under 1 higher up. Counting only energies below 5 eV, it stays there longest from 0.55 eV, and that stretch ends at 2.45 eV. It stays under 1 from the plasmon up to 2.45 eV, which is a clear window of 1.68 eV.", "Between 0.5 and 5 eV, a small sphere of it in water absorbs with its most prominent peak at 0.63 eV, where its cross-section for each volume is 46 μm² per μm³ and ε is −3.1 + 1.4i. The sphere's plasmon needs ε₁ near −3.5 and a small ε₂.", "The remaining notes are on the crystal's structure and ground state.", "The Os ions lie on a symmetry axis and, by a rough count from the net moment, may have their d level partly filled. Uniform strains that split it led to no clearly lower state, but no run started from a Jahn–Teller distortion that alternates from ion to ion. So r²SCAN could have missed a gap that needs such a distortion, or an order of the orbitals or charges."]}, "run_times": {"this_property": ["r²SCAN single point with independent-particle optics (10 atoms, 1,024 k-points, 57 empty bands, spin-polarised): 31 min on 4 vCPUs (AMD EPYC)."]}}